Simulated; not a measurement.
{"formula": "NaAg2Br2Cl", "space_group": "Cmc2_1", "property": "effective masses", "method": {"name": "r²SCAN+rVV10 without spin–orbit coupling or phonons, as the bare bands' conductivity masses, averaged over each edge's carriers at 300 K", "program": "The DFT code and BoltzTraP2 26.3.1", "known_error": "In our tests against HSE06 with spin–orbit coupling, r²SCAN's mean masses were 8% off for the electrons of 12 semiconductors and 13% off for the holes of nine, which were mostly too light."}, "notes": ["A carrier's mass is the harmonic mean over directions.", "The distance to the next band is the least at one k-point, among the states within 0.1 eV of the edge.", "The remaining notes are on the crystal's structure and ground state.", "r²SCAN+rVV10 puts Cu's and Ag's filled d levels too high, so such a compound's gap is typically 1 to 2 eV too narrow, and can close."], "values": {"electron_mass_mₑ": 0.35, "electron_masses_by_direction_mₑ": {"along c": 0.34, "along b": 0.35, "along a": 0.36}, "electron_density_of_states_mass_mₑ": 0.34, "effective_density_of_conduction_states_at_300_K_per_cm3": 5e+18, "conduction_bottom_at": "Γ", "distance_to_the_next_conduction_band_eV": 1.92, "hole_mass_mₑ": 2.9, "hole_masses_by_direction_mₑ": {"along c": 2.2, "along b": 2.4, "along a": 5.5}, "hole_density_of_states_mass_mₑ": 4.8, "effective_density_of_valence_states_at_300_K_per_cm3": 2.6e+20, "valence_top_at": "Γ", "distance_to_the_next_valence_band_eV": 0.0}, "structure": {"cell": {"a": 12.915, "b": 7.755, "c": 7.075}, "sites": [["Na", "4a", 0, 0.1629, 0], ["Ag", "8b", 0.1641, 0.3246, 0.4705], ["Br", "8b", 0.1681, 0.3475, 0.8517], ["Cl", "4a", 0, 0.1575, 0.3726]], "relaxed_in": "r²SCAN+rVV10", "starting_structure": "a calculated one from the Alexandria database"}, "ground_state": {"method": "r²SCAN+rVV10", "program": "dft", "energy_above_hull_meV_per_atom": 116, "magnetic_order": "none"}, "run_times": {"this_property": ["r²SCAN+rVV10 single point with band energies, 6 runs (12 atoms, 36 k-points): from 14 s (bands at 36 k-points) to 42 s (bands at 320 k-points) on 16 vCPUs (Intel Xeon), summing to 2.3 min.", "BoltzTraP2, band interpolation and Boltzmann transport (12 atoms, 5 bands, 446 irreducible k-points): 9 s on 4 vCPUs (AMD EPYC).", "Together these used 37 vCPU-minutes."]}}